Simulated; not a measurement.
{"formula": "Nb", "space_group": "Im-3m", "property": "sound speeds, the Debye temperature, and rough estimates of the thermal conductivity", "method": {"name": "Christoffel's equation for sound, starting from the crystal as relaxed in revTPSS", "program": "VASP 6.6.1", "run_in": "revTPSS", "by_quantity": ["Debye temperature, longitudinal speed of sound, transverse speed of sound: revTPSS, from the elastic constants"], "in_general": "The elastic constants, from strained cells in the ground state's own method, give the speeds and the Debye temperature. Cahill's model gives the conductivity of a glass, and Slack's formula a rough one for the crystal, with no scattering calculated and the anharmonicity guessed from Poisson's ratio. In our test on 51 measured crystals, with r²SCAN's elastic constants, Slack's was typically off by a factor of 2.6, either way. The ground state's own program gives the stresses. Our own scripts fit the elastic constants to them, and apply the published formulas."}, "values": {"longitudinal_sound_speed_of_a_polycrystal_in_km/s": 5.1, "shear_sound_speed_of_a_polycrystal_in_km/s": 1.97, "Debye_mean_of_the_sound_speeds_in_km/s": 2.2, "highest_sound_speed_in_any_direction_in_km/s": 5.45, "lowest_sound_speed_in_any_direction_in_km/s": 1.63, "acoustic_impedance_of_a_polycrystal_in_MRayl": 44.4, "Debye_temperature_from_the_elastic_constants_in_K": 251, "least_lattice_thermal_conductivity_at_300_K_by_Cahill's_model_in_W/(m_K)": 0.67, "lattice_thermal_conductivity_at_300_K_by_Slack's_formula_in_W/(m_K)": null}, "structure": {"cell": {"a": 3.285}, "sites": [["Nb", "2a", 0, 0, 0]], "relaxed_in": "revTPSS", "starting_structure": "a measured one from the Crystallography Open Database"}, "notes_on_the_results": {"notes": ["Sound, from the elastic constants by VASP's revTPSS: in a polycrystal 5.10 km/s lengthwise and 1.97 in shear, from a bulk modulus of 182 GPa, a shear modulus of 33.7 GPa and a density of 8.70 g/cm³. Its acoustic impedance is 44.4 MRayl.", "The three waves' speeds in km/s are 5.45, 1.63 and 1.63 along a. Over all directions they range from 1.63 to 5.45.", "Debye temperature: 251 K, from a mean speed of 2.20 km/s, which is over the single crystal's directions and weights the slowest waves most.", "Cahill's model gives 0.67 W/(m K) at 300 K for the conductivity that its lattice would have as a glass, which is roughly the least that it could have.", "In revTPSS it is a metal, whose electrons carry and scatter heat, so Slack's estimate is left out."]}, "run_times": {"this_calculation": ["The learned potential PET-OMat, finite-difference Hessian to precondition DFT's relaxation, 2 runs (1 atom): 1 s each on 4 vCPUs (Intel Xeon).", "VASP, revTPSS relaxation in a fixed cell for the elastic constants, 2 runs (1 atom, 29×29×29 k-mesh, 1 step): 2.0 to 3.0 min each on 16 vCPUs (AMD EPYC).", "Together these used 80 vCPU-minutes."]}}